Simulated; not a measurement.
{"formula": "ZnH2Cl2", "space_group": "P4_2/mmc", "property": "lattice thermal conductivity", "of": {"temperature_K": 600}, "method": {"name": "the phonons' Boltzmann equation with three-phonon, four-phonon and isotope scattering, and wave-like tunnelling between branches, on forces from r²SCAN+rVV10", "program": "The DFT code, phono3py 4.13 and FourPhonon 1.3, with our own scripts for the force constants", "known_error": "In our tests near 300 K, some in PBEsol, crystals that were too anharmonic for this method or had imaginary modes came out at 0.3 to 4 times the measured value."}, "notes": ["The crystal is taken as perfectly ordered, and any mixing of its elements on one kind of site, as in a solid solution, would usually lower the conductivity, and greatly if their masses differ widely.", "Wavevectors q are in the reciprocal axes of the conventional cell.", "The remaining notes are on the crystal's structure and ground state.", "The gap in r²SCAN+rVV10 is typically 20 to 30% too narrow, by our tests."], "caution": "Some of these results are doubtful; see the notes after them.", "values": {"conductivity_W_per_m_K": null}, "structure": {"cell": {"a": 3.668, "c": 13.462}, "sites": [["Zn", "2e", 0, 0, 0.25], ["H", "4k", 0.1015, 0.5, 0.5], ["Cl", "4i", 0, 0.5, 0.15]], "relaxed_in": "r²SCAN+rVV10", "starting_structure": "a calculated one from the Alexandria database"}, "ground_state": {"method": "r²SCAN+rVV10", "program": "dft", "energy_above_hull_meV_per_atom": 6, "magnetic_order": "none"}, "notes_on_the_results": {"notes": ["The conductivity isn't settled, since in displacements as large as thermal motion's at 600 K the cubic forces are 47.1% of the harmonic ones, and we trust force constants of the lattice at rest only up to 30%. The fitted force constants give no imaginary phonon.", "Its phonons' widths are on average 99.4% of their frequencies, counting none as over 100%, where we trust this perturbation theory only up to 8%. Without four-phonon scattering, whose calculated rates are unsure once they are so high, the mean width would be 13.8%. The mesh of phonons is too coarse for it. Much of the heat would pass by tunnelling between modes, which this method overestimates in a crystal of weakly bound layers, chains or molecules. The solution itself came to 0.05 W/(m K), as a mean over directions. That and the figures below may be far off, and count as no values. In our tests, crystals that were too anharmonic mostly came out at 0.4 to 0.9 times their measured conductivities, but CuI at 4 times. The force constants were fitted to the forces in 82 randomly displaced supercells, with Born charges found by perturbation theory with r²SCAN.", "By direction, the solution came to 0.06 W/(m K) in the plane of a and b, and 0.02 along c. The lowest isn't settled, since much of it is tunnelling between modes, which this method overestimates across weakly bound layers or chains.", "The heat capacity is 2.09 MJ/(m³ K). In displacements as large as classical thermal motion's, the cubic forces are 47% of the harmonic ones. The strongest bonds set that figure, which says little of a loosely held atom. Over all the modes, most of which carry little heat, the phonons' widths are on average 99.4% of their frequencies, and would be 13.8% without four-phonon scattering. Four-phonon collisions make 67% of the scattering of those that carry the heat.", "Half of the heat is carried by phonons below 26 cm⁻¹, and nine tenths below 55, in a spectrum that reaches 4394 and whose widest gap runs from 318 to 4394. Half is carried by free paths of over 4.6 nm, in modes that hold 0.02% of the heat capacity. Half is carried by phonons that are faster than 1.8 km/s, and half by those that live longer than 1.7 ps. These medians follow whichever modes still carry the heat, so more scattering can raise them.", "By frequency, in steps of 10 cm⁻¹ from zero, the shares of the heat are 19, 5, 46, 2, 7, 15 and 4%, with 3% above 70. By branch, counted from the lowest at each wavevector, the first 6 carry 3, 4, 77, 11, 1 and 1%, and the other 24 together 2%.", "These are the 8 modes with the largest shares of the heat on this mesh of 1,125 wavevectors, each with its number of equivalent wavevectors, its frequency, speed and lifetime, and their joint share: branch 3 at q = (1/15, 0, 0), ×4, 26 cm⁻¹, 3.4 km/s, 1.9 ps, 40.8%; branch 3 at q = (0, 0, 1/5), ×2, 9 cm⁻¹, 1.8 km/s, 8.7 ps, 19.3%; branch 3 at q = (0, 0, 2/5), ×2, 18 cm⁻¹, 1.6 km/s, 2.6 ps, 3.5%; branch 3 at q = (2/5, 0, 0), ×4, 51 cm⁻¹, 1.6 km/s, 1.3 ps, 3.2%; branch 3 at q = (2/5, 0, 1/5), ×8, 50 cm⁻¹, 1.3 km/s, 0.96 ps, 3.1%; branch 4 at q = (1/3, 0, 2/5), ×8, 47 cm⁻¹, 1.5 km/s, 0.40 ps, 1.8%; branch 4 at q = (2/5, 0, 2/5), ×8, 56 cm⁻¹, 1.4 km/s, 0.40 ps, 1.5%; branch 4 at q = (2/5, 0, 1/5), ×8, 55 cm⁻¹, 1.0 km/s, 0.50 ps, 1.1%. The modes nearest Γ also stand for the longer waves that the mesh misses, so their shares, and those of the lowest frequencies, depend on the mesh. The four-phonon rates are sampled at random, so the lifetime and share of a mode that is scattered mostly that way can be far off.", "It would be the same with one isotope of each element, and the same by relaxation times. Tunnelling between modes gives 82% of it, or 0.04 W/(m K), which is left out of the shares of the heat above. Our own correction for the longest sound waves, which phono3py's mesh samples poorly, gives 4% of the conductivity. In grains of 100 nm, whose walls scatter every phonon, it is 0.05 W/(m K), or 100% as much. That includes 0.04 W/(m K) of tunnelling, which was calculated again with the walls' scattering added to the modes' widths. Of the heat in those grains, tunnelling aside, half is carried below 26 cm⁻¹ and nine tenths below 56, and the lowest three branches carry 84%. Tunnelling isn't calculated again for the mean value with one isotope of each element, but is held at 0.04 W/(m K). No value is given without four-phonon scattering, since it came out over three times as high or unphysical, as can happen where a mode has almost no three-phonon decay on the mesh.", "By the fitted force constants, the lowest optical mode at Γ is 28 cm⁻¹, moving the atoms mostly perpendicular to c, with 53% of its kinetic energy on Zn and 47% on Cl; and the lowest mode of the waves that double the cell, at Z, is 18 cm⁻¹, moving the atoms mostly perpendicular to c, with 53% of its kinetic energy on Zn and 47% on Cl. Under 40 cm⁻¹ the fit can be off by tens of cm⁻¹, and can hide a weak instability. A mode can be low because its atoms are heavy, so these shares needn't show which atom is held most loosely.", "At 600 K its phonons are strongly damped. Heat then also shifts their frequencies, which is left out, and can change the value by a third or more. The widths and the four-phonon share may be too high, and the conductivity too low, since the crystal has stiff bonds, with phonons up to 4394 cm⁻¹, and where such bonds swing, as in a molecular ion, this method can overstate four-phonon scattering. Hydrogen's zero-point motion is large, and its effect on the force constants is left out. In our test, r²SCAN gave LiH 1.5 times its measured conductivity, and NaH 3 times a pressed pellet's.", "A separate calculation of its harmonic spectrum, by frozen waves, found no imaginary mode at its own wavevectors.", "The remaining notes are on the crystal's structure and ground state.", "The crystal's relaxation began in space group C2/c with 10 atoms in the primitive cell, and ended within 0.03 Å of the higher symmetry of space group P4_2/mmc."]}, "run_times": {"this_property": ["Drawing of randomly displaced supercells: 1 s on 4 vCPUs (Intel Xeon).", "r²SCAN+rVV10 single point, 46 runs: from 4 s to 16 s (both of those: 50 atoms, 4 k-points) on 16 vCPUs, summing to 6.9 min.", "r²SCAN+rVV10 single point, 40 runs: from 8 s (40 atoms, 4 k-points) to 23 s (50 atoms, 3 k-points) on 4 vCPUs (Intel Xeon), summing to 9.9 min.", "r²SCAN DFPT permittivity and Born charges with their ground state (10 atoms, 50 k-points, further k-points of its own for the field's response): 19 s on 16 vCPUs (Intel Xeon).", "phono3py and FourPhonon, phonon Boltzmann transport with three-phonon scattering and randomly sampled four-phonon processes, after a fit of force constants to given forces (10 atoms, 1,125 three-phonon q-points): 3.2 min on 16 vCPUs (AMD EPYC).", "Together these used 3.4 vCPU-hours."]}}